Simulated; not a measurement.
{"material": "amorphous Ge₁₃Se₈₇", "nominal_atomic_percent": {"Ge": 13.0, "Se": 87.0}, "how_its_cells_were_made": "A learned potential (a NEP) cooled 6 melts of about 100 atoms (starting temperature 1200 K) at 0.7 K/ps, under 0.3 GPa, and another, PET-MAD, annealed them. VASP, in r²SCAN+rVV10 without spin, then relaxed each glass's atoms and volume at 0 K. The melts were cooled under a load, which was chosen to bring six trial glasses near their measured densities. So fast a quench leaves more disorder than a real glass has, and the composition may really crystallise or unmix.", "cell": "Number 1 of 6. One cell's values scatter about the glass's.", "atoms_in_the_cell": {"Ge": 13, "Se": 87}, "structure": {"method": "A learned potential's quench, last relaxed in r²SCAN+rVV10 by our DFT code.", "cubic_cell_side_angstrom": 14.668, "positions_angstrom": {"Ge": [[2.89, 5.28, 5.86], [4.23, 8.62, 1.13], [4.33, 5.35, 8.89], [14.65, 0.13, 11.47], [10.86, 3.17, 2.43], [2.04, 2.43, 3.13], [6.6, 4.07, 11.26], [8.99, 1.3, 4.76], [1.99, 13.26, 9.18], [0.99, 14.16, 4.53], [6.84, 1.42, 13.48], [7.68, 12.87, 6.35], [4.05, 12.74, 6.49]], "Se": [[2.62, 11.4, 7.87], [9.0, 2.79, 6.63], [6.12, 13.73, 1.43], [1.06, 9.91, 12.31], [3.18, 13.2, 4.34], [0.29, 2.9, 14.1], [14.03, 7.34, 10.04], [14.12, 13.04, 5.94], [10.05, 14.42, 8.29], [4.02, 10.6, 10.92], [12.89, 12.24, 13.31], [10.97, 10.24, 11.2], [7.76, 5.07, 9.46], [8.61, 2.49, 2.73], [6.22, 4.42, 7.79], [10.97, 4.85, 11.0], [4.32, 4.82, 11.18], [13.04, 8.32, 6.55], [7.95, 8.42, 1.84], [7.75, 13.9, 8.51], [11.31, 14.26, 2.75], [7.28, 9.22, 9.87], [10.42, 8.28, 4.57], [14.25, 14.12, 13.7], [2.24, 0.48, 7.77], [9.55, 4.73, 5.39], [1.59, 4.71, 2.53], [2.13, 1.13, 11.38], [4.56, 0.12, 7.59], [7.22, 14.4, 4.61], [11.34, 4.25, 0.37], [3.95, 7.66, 8.47], [2.46, 4.24, 7.92], [9.36, 12.25, 13.84], [9.64, 7.51, 7.93], [4.85, 10.56, 2.42], [14.01, 4.27, 12.48], [4.0, 7.41, 6.13], [14.12, 10.4, 14.01], [14.4, 13.06, 9.85], [11.42, 8.4, 12.59], [9.09, 1.13, 14.24], [12.81, 1.53, 10.91], [6.1, 3.42, 14.57], [11.34, 4.83, 8.63], [11.02, 6.54, 0.57], [11.55, 9.02, 8.14], [11.73, 9.17, 2.79], [4.66, 6.6, 2.26], [7.72, 8.71, 7.55], [4.77, 4.34, 4.71], [1.83, 8.57, 1.25], [0.63, 1.81, 4.92], [7.54, 4.81, 13.31], [14.52, 9.69, 10.36], [12.38, 1.46, 1.77], [0.37, 13.88, 2.24], [4.27, 2.18, 3.91], [11.62, 4.33, 4.4], [2.02, 6.11, 13.55], [6.06, 11.19, 9.88], [8.85, 10.98, 11.96], [3.18, 13.68, 11.21], [1.93, 10.37, 2.86], [13.23, 1.72, 8.59], [6.74, 11.49, 1.24], [9.72, 11.69, 5.96], [4.78, 10.84, 13.14], [7.04, 6.31, 2.04], [9.9, 6.81, 11.68], [12.85, 7.38, 1.89], [14.39, 6.24, 13.79], [2.46, 3.87, 14.33], [13.5, 11.35, 4.41], [11.15, 0.32, 4.96], [0.81, 5.31, 4.71], [0.06, 7.06, 7.9], [13.54, 4.07, 8.41], [6.64, 1.69, 11.14], [5.23, 14.42, 14.02], [0.54, 9.74, 4.65], [9.92, 14.28, 12.71], [5.91, 11.32, 6.04], [5.28, 8.6, 13.68], [10.78, 12.22, 8.02], [8.37, 9.27, 4.0], [2.08, 0.67, 1.5]]}}, "density": {"method": "The volume that VASP's r²SCAN+rVV10 gave after the learned potential's quench.", "known_error": "It was about 4% under the measured density in 32 chalcogenide glasses and films.", "g_per_cm3": 4.11}, "thermal_conductivity": {"method": "Calculated by the harmonic theory of Allen and Feldman, in r²SCAN+rVV10 without spin, by our plane-wave PAW DFT code. That relaxed the cell's atoms again at its volume, to 0.003 eV/Å, and found its force constants by perturbation theory, at 300 eV and Γ. They were interpolated to 4×4×4 wavevectors, with the long-ranged forces of the Born charges. A mode's diffusivity sums its couplings to the others by the heat flux, and we gave that sum's delta function a Gaussian's standard deviation of 0.37 meV, which is four spacings of the lower half of the modes. The modes have Bose–Einstein statistics, and the structure is frozen at every temperature. Anharmonicity, the long free paths of sound waves, any electrons' heat and a film's interfaces are left out.", "known_error": "It usually reads low, and it failed its check on changes. For about 35 chalcogenide glasses and films at room temperature, it gave a median of about 0.75 of the measured value, and 0.6 to 1.15 for eight in ten. Most bulk selenides read about 0.7, as did Ge₂Sb₂Te₅, the best-measured film, while one laboratory's films and two Te-rich glasses mostly read high. It followed the changes among bulk Ge–Ga–Se glasses, but among like tellurides it did worse than assuming none. Other temperatures are unchecked, and many such glasses soften or crystallise below 600 K.", "at_300_k_w_per_m_k": 0.109, "along_x_y_and_z_at_300_k_w_per_m_k": [0.103, 0.112, 0.113], "by_temperature_w_per_m_k": {"100 K": 0.101, "150 K": 0.106, "200 K": 0.108, "250 K": 0.109, "300 K": 0.109, "400 K": 0.11, "500 K": 0.11, "600 K": 0.111}}, "dielectric_response": {"method": "Perturbation theory in r²SCAN+rVV10 by our DFT code, on one shifted k-point, with the ions' part from the harmonic modes at Γ. One soft mode can dominate that part in a cell.", "known_error": "These weren't checked against measurements, and defect levels in a quenched cell's gap can inflate them. In 99 chalcogenide cells the electronic constant was a median 6% above that of a method in VASP, and the static one 9%.", "electronic_dielectric_constant": 6.38, "static_dielectric_constant": 7.72, "mean_born_charges_e": {"Ge": 2.23, "Se": -0.33}}, "run_times": ["r²SCAN+rVV10 relaxation, perturbation theory with a field and Allen–Feldman sums in our DFT code (100 atoms): 1,533 s on 16 vCPUs (AMD EPYC)."]}